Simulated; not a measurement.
{"formula": "V2O5", "space_group": "Pnma", "property": "point defect", "of": {"defect": "C on O's site", "site": ["O", "4c", 0.0711, 0.25, 0.5372]}, "method": {"name": "r²SCAN+rVV10 supercell at one k-point, searched from several starting structures in PBEsol, corrected for its size, and set against HSE06's band edges", "program": "VASP 6.6.1, with our DFT code for the band edges and the permittivity, and pydefect 0.10.1 for the correction", "known_error": "Twenty-four acceptors' levels were 0.26 eV from measured ones on average, and mostly too deep; formation energies were 0.5 eV off for Schottky and Frenkel pairs, nearly all in halides, and a like calculation of neutral oxygen vacancies was 0.8 eV off."}, "notes": ["The remaining notes are on the crystal's structure and ground state.", "In our tests on thirteen oxides of pentavalent V, the gap in r²SCAN was from 13% narrower than the measured one to 30% wider, and more often wider."], "caution": "Some of these results are doubtful; see the notes after them.", "values": {"stable_charges": null, "transition_levels": null, "formation_energy_with_fermi_level_at_valence_band_top_eV": null, "formation_energy_with_fermi_level_in_mid_gap_eV": null}, "structure": {"cell": {"a": 9.897, "b": 3.555, "c": 9.849}, "sites": [["V", "4c", 0.0703, 0.25, 0.1064], ["V", "4c", 0.374, 0.25, 0.0168], ["O", "4c", 0.0711, 0.25, 0.5372], ["O", "4c", 0.2441, 0.25, 0.1437], ["O", "4c", 0.2882, 0.25, 0.8826], ["O", "4c", 0.4359, 0.25, 0.544], ["O", "4c", 0.4955, 0.25, 0.2523]], "relaxed_in": "r²SCAN+rVV10", "starting_structure": "a calculated one from the Materials Project"}, "ground_state": {"method": "r²SCAN+rVV10", "program": "our DFT code", "energy_above_hull_meV_per_atom": 26, "magnetic_order": "none"}, "notes_on_the_results": {"notes": ["Charges from +4 to −2 were calculated, in a supercell of 84 atoms whose images lie 9.8 Å apart. There, at one mean-value k-point, away from Γ, VASP relaxed 28 defect structures with PBEsol, and then, with r²SCAN+rVV10, the best at each charge that the defect held. A relaxation stops, often at its first step in the second functional, once it is predicted to gain under 4 meV more in the first or 8 meV in the second, and that gain is counted. One that runs out of steps may have up to 50 meV left. The size correction (after Kumagai and Oba) uses a static permittivity of 7 to 21 by axis. Of three sites it is on the one that is lowest at a charge of −2, by 0.22 and 0.92 eV in PBEsol. Its other charges were started only there, and on another site its levels may differ. Of the five sites that O has, only three were calculated.", "The band edges are HSE06's, by our DFT code, 3.6 eV apart. Aligned by the mean electrostatic potential, HSE06's valence-band top lies 0.63 eV below r²SCAN+rVV10's, and its conduction-band bottom 0.64 eV above r²SCAN+rVV10's, whose gap is 2.30 eV with the supercell's settings. Unless it is said below, a deep level stays put while those edges move, so its depth changes by that edge's shift.", "The defect's levels aren't settled, since at a charge of +3 a run didn't finish or didn't settle.", "The study goes on without counting those runs of the defect, so none of the numbers below is settled. As the Fermi level rises through the gap, the defect's charge goes from +4 to +3, then +1, then 0. (+4/+3) lies 1.24 eV above the valence-band top and 2.32 eV below the conduction-band bottom. (+3/+1) isn't settled: at a charge of +2, a further electron may well be held like the one before it, but this method can't show by how much. Whatever that state's energy, the charges +3 and +1 cross 3.20 eV above the valence-band top and 0.36 eV below the conduction-band bottom. The charge of +1 may not be stable at all, since the state at a charge of +2 may lie lower. (+1/0) isn't settled: at a charge of 0, a further electron may well be held like the one before it, but this method can't show by how much. It isn't known whether the defect can turn negative.", "At a charge of +1, with one unpaired electron and 51% of the atoms' spin on two V, it has 1 O at 1.19 Å, where O had 3 V at 1.87 to 2.02 Å, and lies 1.1 Å off the site, and one V atom has moved 0.8 Å off its site. At a charge of +3, with one unpaired electron and 63% of the atoms' spin on one V, it has 2 O at 1.22 to 1.28 Å and 1 V at 2.12 Å, where O had 3 V at 1.87 to 2.02 Å, and lies 0.7 Å off the site, and one V atom has moved 2.6 Å away from the defect's site. At a charge of +4, it has 2 O at 1.26 to 1.34 Å and 1 V at 2.05 Å, where O had 3 V at 1.87 to 2.02 Å, and lies 0.9 Å off the site, and 2 O atoms have moved 2.0 to 2.2 Å towards the defect's site.", "Formation energy, not settled: 3.10 eV with the Fermi level in mid-gap (−3.49 eV at the valence-band top and 7.53 eV or less at the conduction-band bottom), with chemical potentials, counted from the elements at 0 K, of −2.50 eV for C and −0.83 eV for O, in equilibrium with solid V₃O₇ from the Materials Project and solid CO₂ from the Materials Project. By these energies the crystal can't form from O₂ at 1000 K and 1 bar (−1.10 eV for O), so the growth that needs the least of that gas is taken, whether or not it is the best. Where the energy is below zero, the defect would form until it had moved the Fermi level.", "At a charge of +4 the defect can capture an electron from the conduction-band bottom, which frees 2.32 eV. Its luminescence isn't settled, since with the atoms held the charge of +3 didn't stay on the defect, so these numbers are only for information. The atoms then rearrange, by 21.2 amu^½ Å in mass-weighted distance, and give 1.24 eV to phonons, so the emission peaks at 1.08 eV. Of that relaxation, 0.18 eV is the correction for the cell's size, mostly for the ions' polarisation beyond it. The motion and its forces are only those within the cell. An atom moves by 1.5 Å or more, so that distance is too long if a like site lies nearer. By the forces that set off that motion, the phonons' mean energy is 18 meV, and so the Huang–Rhys factor is 67. That makes the band 0.36 eV wide at half its height in the cold, and 0.61 eV at 300 K. The two states' parabolas cross 0.23 eV up, which is the classical barrier to capture without light. Any error in HSE06's gap passes into these energies.", "At a charge of +3 at least one starting structure didn't settle, or rearranged the whole cell, and is left out.", "These further numbers aren't settled. By r²SCAN+rVV10's own states, at +4, +3, +2, +1, 0, −1 and −2, (+1/0) lies 0.82 eV inside the conduction band, and (+3/+2) lies 0.83 eV inside the conduction band. A carrier in a wide orbital is counted from its band edge there, and moves with it from r²SCAN to HSE06. The energy of so spread an electron depends on the cell. At its one k-point, the perfect crystal's lowest empty level lies 0.03 eV above the conduction-band bottom.", "No charge more positive than +4 was calculated, though it may reach one, so a level may be missing, and the formation energy too high. Only the nearest neighbours are listed, so longer bonds may be left out.", "The remaining notes are on the crystal's structure and ground state.", "The crystal lies 26 meV per atom above another structure of this formula, one from our own calculations in space group P4/n."]}, "run_times": {"this_property": ["Our DFT code, r²SCAN single point (28 atoms, 32 k-points): 16 s on 4 vCPUs (AMD EPYC).", "Our DFT code, r²SCAN single point (28 atoms, 108 k-points): 9 s on 16 vCPUs (AMD EPYC).", "Our DFT code, r²SCAN single point with band energies, 3 runs (28 atoms, 32 k-points): from 8 s (bands at 30 k-points) to 13 s (bands at 67 k-points) on 16 vCPUs (AMD EPYC), summing to 29 s.", "Our DFT code, r²SCAN single point with band energies (28 atoms, 72 k-points, bands at 4 k-points): 19 s on 4 vCPUs (AMD EPYC).", "Our DFT code, HSE06 single point with band energies (28 atoms, 32 k-points, bands at 2 k-points): 3.0 min on 16 vCPUs (AMD EPYC).", "Our DFT code, r²SCAN DFPT Γ-point phonons, permittivity and Born charges with their ground state (28 atoms, 40 k-points, further k-points of its own for the field's response): 83 s on 16 vCPUs (AMD EPYC).", "pydefect, finite-size charge corrections, 33 runs: 2 to 4 s each on 4 vCPUs, summing to 97 s.", "Its runs, timed or not, include those on the perfect crystal, and any on an element, but not those behind its hull of competing phases."]}}